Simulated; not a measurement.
{"formula": "AgCu2PS4", "space_group": "I-42m", "property": "point defect", "of": {"defect": "N on S's site"}, "method": {"name": "HSE06 supercell at one k-point, with the atoms held where r²SCAN left them after a search in PBEsol, and corrected for its size", "program": "VASP 6.6.1, with our DFT code for the band gap and the permittivities, and pydefect 0.10.1 for the correction"}, "notes": ["Charges from +1 to −1 were calculated, in a supercell of 48 atoms whose images lie 10.0 Å apart. There, at one mean-value k-point, away from Γ, VASP relaxed nine defect structures with PBEsol, and then, with r²SCAN, the best at each charge that the defect held. A relaxation stops, often at its first step in the second functional, once it is predicted to gain under 4 meV more in the first or 8 meV in the second, and that gain is counted. One that runs out of steps may have up to 50 meV left. The size correction (after Kumagai and Oba) uses a static permittivity of 9.8 to 10.0 by axis.", "Only the nearest neighbours are listed, so longer bonds may be left out.", "The remaining notes are on the crystal's structure and ground state.", "r²SCAN puts Cu's and Ag's filled d levels too high, so such a compound's gap is typically 0.6 to 1.1 eV too narrow, and can close."], "caution": "Some of these results are doubtful; see the notes after them.", "values": {"host_band_gap_eV": 2.53, "stable_charges": [0, -1], "transition_levels": [{"charges": "0/-1", "above_valence_band_eV": 0.47, "below_conduction_band_eV": 2.06}]}, "structure": {"cell": {"a": 5.503, "c": 9.73}, "sites": [["Ag", "2a", 0, 0, 0], ["Cu", "4d", 0, 0.5, 0.25], ["P", "2b", 0, 0, 0.5], ["S", "8i", 0.2139, 0.2139, 0.3722]], "relaxed_in": "r²SCAN", "starting_structure": "a calculated one from the Alexandria database"}, "ground_state": {"method": "r²SCAN", "program": "our DFT code", "energy_above_hull_meV_per_atom": 0, "magnetic_order": "none"}, "notes_on_the_results": {"notes": ["VASP then ran HSE06 on three of the defect's structures and on the perfect cell, with the atoms held. Those are the states that were stable in r²SCAN or might become so, and the hybrid hasn't tested any other charge. The valence-band top is the perfect cell's highest level, moved by r²SCAN's step from its k-point to the true top, and the gap of 2.5 eV is HSE06's by our DFT code.", "As the Fermi level rises through the gap, the defect's charge goes from 0 to −1. (0/−1) lies 0.47 eV above the valence-band top and 2.06 eV below the conduction-band bottom. No positive state was found to be stable in the gap.", "Counting from the valence-band top, the study from r²SCAN's energies, in the same gap, has (0/−1) at 0.89 eV. Not all of that study's levels are settled.", "At a charge of −1, it has 1 P at 1.58 Å, 2 Cu at 1.99 Å and 1 Ag at 2.29 Å, where S had 1 P at 2.08 Å, 2 Cu at 2.30 Å and 1 Ag at 2.55 Å, and lies 0.3 Å off the site. At a charge of 0, with one unpaired electron and 63% of the atoms' spin on two Cu and one N, it has 1 P at 1.58 Å, 2 Cu at 1.93 Å and 1 Ag at 2.36 Å, where S had 1 P at 2.08 Å, 2 Cu at 2.30 Å and 1 Ag at 2.55 Å, and lies 0.3 Å off the site.", "At a charge of 0, HSE06 leaves a force of 0.7 eV/Å, net of any in the perfect cell, on an atom, so that state might gain up to some tenths of an eV by relaxing.", "HSE06 often makes so wide a gap too narrow, by a few tenths of an eV or, in the widest, by over 2 eV, so levels may lie further from one edge or both than is given, and one just inside the true gap may be missed.", "Another form of this crystal is 2 meV per atom lower, so this one may be unstable to a distortion that this supercell can't hold."], "on_the_method": {"known_error": "Only two deep acceptors' levels were checked, which were 0.06 and 0.13 eV deeper than measured."}}, "run_times": {"this_property": ["Our DFT code, r²SCAN single point (8 atoms, 75 k-points): 4 s on 4 vCPUs (AMD EPYC).", "Our DFT code, HSE06 single point with band energies (8 atoms, 75 k-points, bands at 3 k-points): 39 s on 16 vCPUs (AMD EPYC).", "Our DFT code, r²SCAN single point with band energies (8 atoms, 147 k-points, bands at 4 k-points): 10 s on 4 vCPUs (AMD EPYC).", "Our DFT code, r²SCAN DFPT Γ-point phonons, permittivity and Born charges with their ground state (8 atoms, 5×5×5 k-mesh, further k-points of its own for the field's response): 34 s on 16 vCPUs (AMD EPYC).", "pydefect, finite-size charge corrections, 13 runs: 1 to 7 s each on 4 vCPUs (AMD EPYC), summing to 32 s.", "Its runs, timed or not, include those on the perfect crystal, and the semilocal search for the defect's structures."]}}